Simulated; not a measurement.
{"formula": "BaBiSbO6", "space_group": "P-31c", "property": "electric field gradients and quadrupole couplings", "method": {"name": "r²SCAN", "program": "dft", "known_error": "In our tests on 74 crystals, 83 quadrupole couplings of various elements lay typically 10% from the measured ones, and within 25% four times in five, though small ones can be far off."}, "notes": ["The gradients are for atoms at rest. Vzz is the tensor's principal value of largest size. A coupling is the size of eQVzz/h, for the isotope's tabulated quadrupole moment Q (Stone, IAEA, INDC(NDS)-0833, 2021, and for Bi arXiv:2503.19488). The gradients are calculated with harder PAW data than usual, which can change the gradients at elements other than Bi by about a tenth.", "Spin–orbit coupling is left out, which can move the gradients at and beside Bi and Sb. In our tests it moved some heavy elements' by next to nothing, and Bi's in Bi₂Se₃ by over half.", "The remaining notes are on the crystal's structure and ground state.", "The gap in r²SCAN is typically 20 to 30% too narrow, by our tests."], "caution": "Some of these results are doubtful; see the notes after them.", "structure": {"cell": {"a": 5.469, "c": 11.574}, "sites": [["Ba", "2b", 0, 0, 0], ["Bi", "2c", "1/3", "2/3", 0.25], ["Sb", "2d", "2/3", "1/3", 0.25], ["O", "12i", 0.0149, 0.39, 0.6507]], "relaxed_in": "r²SCAN", "starting_structure": "a calculated one from the Alexandria database"}, "values": {"sites": {"Ba": {"Vzz_1e21_V_per_m2": -8.5, "asymmetry": 0.0, "isotope": "137Ba", "quadrupole_coupling_size_MHz": 48.5, "highest_NQR_line_MHz": 24.3}, "Bi": {"Vzz_1e21_V_per_m2": 11.9, "asymmetry": 0.0, "Vzz_axis": "along c", "isotope": "209Bi", "quadrupole_coupling_size_MHz": 122, "highest_NQR_line_MHz": 20.3}, "Sb": {"Vzz_1e21_V_per_m2": 2.45, "asymmetry": 0.0, "isotope": "121Sb", "quadrupole_coupling_size_MHz": 32.2, "highest_NQR_line_MHz": 9.66}, "O": {"Vzz_1e21_V_per_m2": -9.14, "asymmetry": 0.94, "isotope": "17O", "quadrupole_coupling_size_MHz": 5.66, "highest_NQR_line_MHz": 1.51}}}, "ground_state": {"method": "r²SCAN", "program": "dft", "energy_above_hull_meV_per_atom": 3, "magnetic_order": "none"}, "notes_on_the_results": {"notes": ["By Löwdin's projections, Bi's p orbital along the axis of Vzz holds 0.54 electrons, and the two across it 0.56 each on average. These counts move charge from anions to cations, so they compare only between sites with like neighbours, and to about 0.03 electron. In our tests an imbalance of under 0.2 electron followed the gradient poorly.", "Where the asymmetry is near 1, Vzz's sign and axis say little."]}, "run_times": {"this_property": ["r²SCAN single point with electric field gradients (18 atoms, 196 k-points, 800 eV cutoff): 38 s on 4 vCPUs (AMD EPYC).", "r²SCAN single point (18 atoms, 196 k-points): 17 s on 4 vCPUs (AMD EPYC).", "Together these used 3.7 vCPU-minutes."]}}